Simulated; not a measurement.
{"material": "amorphous SiO₂/largely crystalline HfO₂ with an oxide layer of Ca, at 3.6×10¹⁴ cations/cm²", "family": "thinner and thicker dipole layers between amorphous silica and largely crystalline hafnia", "design": {"dopant": "Ca", "codopant": null, "share": 50, "cations": 4}, "added_cations_1e14_per_cm2": {"Ca": 3.63}, "method": "Learned potentials made this structure. NEP89 quenched the two films, and PET-MAD relaxed them, and then, with every mass set to 25 u, melted the middle of the stack at 5000 K, held it at 3200 K for 4.5 ps, cooled it to 1400 K in 9 ps and then to 100 K, and relaxed it. r²SCAN at 500 eV (PAW, Γ point, dipole correction) then relaxed it for up to 12 steps, towards 0.12 eV/Å. Atoms tagged 0 stayed where the potentials put them, and those tagged 2 moved as one body. The undoped stacks' and crystalline oxides' values were calculated beforehand in the DFT code, with the same PAW files. A threshold shift is the vacuum step of a blank, which is the same stack with a layer of HfO₂, less this stack's. The blank's layer has as many cations as this one. What HSE06 adds to the blank is taken from a blank with eight. No cell was tested for whether bonds still join the silica to the hafnia.", "check_against_measurements": "At this dose the method failed its check. With La, Al and Y, mean shifts from the blank were 0.165 V off, where predicting no shift gives 0.166, though the three came out in the measured order. From the stack with no layer, which wasn't the check's zero, they were 0.05 V off. The measured values were interpolated or scaled from other doses, and the other elements and quantities are unchecked at this one. No measured shift was compared for Ca.", "limits": "There is no silicon channel, gate metal or fixed charge, and the layer was put at the interface by hand. The potentials have no explicit long-range electrostatics. PET-MAD's energies favour large dipoles more than r²SCAN's do, so it probably exaggerates differences between layers. The slab's free faces can set its gap. The melt's height is fixed by an assumed volume for each oxide, which the added thickness mostly repeats.", "note": "This is one small glass. Its step scatters from glass to glass by 0.6 to 1.2 V, depending on the layer, so only the mean of many is a prediction. A state's shares are as the DFT code divides it among the atoms, and another division would give other shares.", "zero_of_the_shifts": "The blank only adds HfO₂ to HfO₂, which should shift nothing, yet its vacuum step lies 0.21 ± 0.05 V from that of the stack with no layer, for an unknown cause. So the zero of these shifts is unsure by about that much, and those from the blank were mostly more negative than the measured ones.", "threshold_shift_of_all_cells_V": {"mean": -0.455, "standard_error": 0.08, "cells": 128, "mean_from_the_stack_with_no_layer": -0.241}, "r2SCAN": {"vacuum_step_hafnia_less_silica_eV": 0.295, "slab_gap_eV": 3.922, "highest_filled_state_shares": {"O": 0.95, "Si": 0.0, "Hf": 0.05, "Ca": 0.0}, "lowest_empty_state_shares": {"O": 0.6, "Si": 0.23, "Hf": 0.15, "Ca": 0.02}, "threshold_shift_V": -1.676, "largest_force_left_eV_per_angstrom": 0.672, "dopants": {"Ca": {"effective_coordination_number": 5.18, "oxygen_bond_angstrom": 2.402, "share_of_its_oxygens_on_Si": 0.29, "share_of_its_oxygens_on_Hf": 0.86}}, "Si_O_Si_bridges": 44, "oxygens_on_one_Si": 8, "O_O_bonds": 0}, "structure_from_the_learned_potentials": {"cell_angstrom": [10.5, 10.5, 27.0], "elements": "O O Si O O O O O O O Si O O O Si Si O O Si Si O O Si Si O O Si O Si Si O Si Si Si Si Si O Si Si O Si O Si O O O O O Si O O O O O O Si O O O O O O O Si O O Si O O O O O Hf O O Hf O O O O O Hf Hf Hf O Hf O O O O Hf O O O Hf O O Hf Hf O O O O O O O Hf O O O Hf Hf Hf O O O O O O O O Hf O O O Hf Hf Hf O Hf O Hf O O Hf O O O O Hf Hf Hf O O Ca O O O O Ca Ca Ca", "tags": "01011101001011010000100101111100011100000000010100001111011111011111100021121221221111222221221111221121121221112112212122112112122221121122122111111111", "positions_angstrom": [[8.918, 8.432, 8.19], [3.456, 1.326, 11.595], [9.775, 1.052, 6.956], [10.066, 8.192, 10.798], [7.372, 7.865, 10.404], [5.912, 0.912, 11.075], [4.837, 8.443, 7.788], [8.424, 0.723, 14.509], [6.283, 1.078, 8.404], [0.777, 1.049, 6.369], [5.345, 8.493, 13.294], [5.702, 6.305, 5.36], [1.364, 10.343, 11.003], [5.036, 6.699, 9.819], [7.134, 6.383, 6.232], [2.614, 0.625, 10.354], [3.78, 4.45, 5.105], [2.109, 9.531, 5.244], [1.842, 8.138, 6.086], [5.511, 2.351, 7.758], [3.038, 0.182, 15.951], [2.535, 3.349, 7.058], [4.111, 5.93, 5.755], [8.516, 4.861, 10.17], [6.579, 3.515, 7.535], [9.889, 9.896, 13.012], [9.206, 1.146, 9.982], [3.4, 4.709, 12.24], [0.92, 9.808, 12.458], [8.873, 7.799, 9.714], [4.159, 5.885, 7.379], [8.142, 3.76, 7.258], [2.794, 3.078, 8.628], [10.341, 3.005, 11.98], [2.244, 4.72, 11.127], [0.376, 7.14, 11.815], [8.94, 2.442, 6.657], [2.239, 0.499, 5.942], [9.228, 8.556, 6.599], [8.087, 7.658, 5.83], [5.133, 6.892, 8.222], [8.111, 5.044, 6.232], [3.501, 2.99, 5.794], [4.367, 2.756, 8.827], [4.866, 2.257, 6.284], [10.086, 1.589, 11.244], [2.849, 6.98, 5.436], [7.061, 5.297, 10.816], [3.508, 9.333, 8.117], [3.264, 0.193, 7.223], [6.653, 6.576, 7.774], [2.259, 8.384, 7.654], [8.165, 10.352, 10.07], [1.369, 8.244, 12.583], [1.357, 3.447, 11.685], [4.877, 0.816, 12.281], [0.204, 7.961, 6.142], [2.487, 4.368, 9.554], [7.93, 2.184, 10.039], [5.578, 7.154, 12.315], [4.668, 9.738, 12.518], [7.783, 3.745, 14.169], [8.663, 4.085, 8.768], [6.912, 0.928, 9.878], [3.49, 9.942, 9.622], [9.242, 6.22, 9.699], [6.284, 6.744, 10.88], [2.088, 1.764, 9.321], [9.917, 6.348, 12.84], [9.102, 10.183, 6.347], [2.8, 1.732, 5.011], [9.939, 0.973, 8.576], [10.236, 8.002, 21.562], [2.03, 2.657, 17.632], [8.514, 6.959, 14.996], [6.735, 2.754, 21.564], [1.695, 5.428, 18.143], [1.488, 4.048, 21.936], [3.236, 1.279, 20.175], [6.152, 0.522, 16.041], [10.234, 9.254, 19.978], [3.236, 2.753, 21.562], [2.342, 8.945, 15.172], [10.237, 9.8, 17.59], [8.539, 0.098, 18.377], [8.629, 8.945, 14.455], [8.486, 1.609, 21.989], [3.236, 6.53, 20.177], [6.737, 6.529, 20.176], [8.484, 9.298, 21.936], [8.486, 5.417, 20.464], [4.747, 2.749, 17.612], [10.236, 6.532, 20.173], [1.484, 1.607, 21.987], [10.397, 0.959, 14.662], [7.578, 2.768, 16.78], [2.292, 8.162, 17.012], [7.855, 6.923, 17.002], [3.236, 8.003, 21.564], [4.985, 1.607, 21.988], [1.494, 0.054, 18.346], [8.248, 9.152, 16.362], [10.235, 1.28, 20.176], [6.817, 8.905, 13.765], [6.7, 5.462, 16.316], [4.986, 6.857, 21.988], [3.316, 4.18, 17.512], [6.735, 9.253, 19.98], [10.235, 4.004, 19.982], [10.304, 1.248, 16.555], [6.726, 10.013, 17.591], [6.981, 2.005, 15.021], [6.737, 8.002, 21.563], [10.218, 4.969, 15.963], [3.282, 4.33, 15.519], [4.981, 4.048, 21.937], [8.482, 4.049, 21.938], [1.684, 0.182, 13.636], [6.736, 1.28, 20.176], [4.849, 10.415, 18.37], [8.488, 6.857, 21.989], [4.986, 0.167, 20.463], [6.275, 8.044, 17.509], [4.21, 8.141, 14.414], [3.235, 4.003, 19.978], [3.236, 1.051, 17.674], [6.559, 4.14, 17.782], [1.484, 0.168, 20.461], [4.858, 5.389, 18.325], [4.985, 5.418, 20.464], [4.985, 9.297, 21.937], [8.484, 0.168, 20.463], [6.735, 4.002, 19.98], [9.936, 7.665, 17.497], [0.895, 6.562, 16.712], [1.484, 9.298, 21.934], [10.391, 2.794, 13.603], [8.257, 5.349, 18.323], [3.236, 9.252, 19.979], [10.236, 2.753, 21.564], [9.122, 5.139, 14.326], [1.485, 5.418, 20.464], [1.484, 6.857, 21.988], [5.219, 1.762, 13.542], [10.253, 3.251, 17.722], [1.686, 6.946, 14.915], [0.23, 9.446, 15.492], [9.315, 4.108, 11.392], [1.395, 6.102, 11.108], [3.56, 5.995, 14.081], [4.11, 7.88, 18.276], [3.077, 2.841, 13.643]]}, "structure_after_r2SCAN": {"cell_angstrom": [10.5, 10.5, 27.0], "elements": "O O Si O O O O O O O Si O O O Si Si O O Si Si O O Si Si O O Si O Si Si O Si Si Si Si Si O Si Si O Si O Si O O O O O Si O O O O O O Si O O O O O O O Si O O Si O O O O O Hf O O Hf O O O O O Hf Hf Hf O Hf O O O O Hf O O O Hf O O Hf Hf O O O O O O O Hf O O O Hf Hf Hf O O O O O O O O Hf O O O Hf Hf Hf O Hf O Hf O O Hf O O O O Hf Hf Hf O O Ca O O O O Ca Ca Ca", "tags": "01011101001011010000100101111100011100000000010100001111011111011111100021121221221111222221221111221121121221112112212122112112122221121122122111111111", "positions_angstrom": [[8.918, 8.432, 8.19], [3.314, 1.294, 11.432], [9.775, 1.052, 6.956], [10.127, 8.216, 10.641], [7.357, 7.85, 10.398], [5.794, 0.644, 11.022], [4.837, 8.443, 7.788], [8.137, 0.611, 14.112], [6.283, 1.078, 8.404], [0.777, 1.049, 6.369], [5.162, 8.407, 13.174], [5.702, 6.305, 5.36], [1.206, 10.299, 10.701], [5.009, 6.686, 9.794], [7.134, 6.383, 6.232], [2.499, 0.596, 10.205], [3.78, 4.45, 5.105], [2.109, 9.531, 5.244], [1.842, 8.138, 6.086], [5.511, 2.351, 7.758], [2.632, -0.186, 15.508], [2.535, 3.349, 7.058], [4.111, 5.93, 5.755], [8.484, 4.9, 10.143], [6.579, 3.515, 7.535], [9.682, 9.853, 12.672], [9.143, 1.155, 9.944], [3.419, 4.674, 12.206], [0.725, 9.948, 12.202], [8.861, 7.817, 9.701], [4.159, 5.885, 7.379], [8.142, 3.76, 7.258], [2.794, 3.078, 8.628], [10.284, 3.024, 11.954], [2.218, 4.755, 11.172], [0.324, 7.256, 11.81], [8.94, 2.442, 6.657], [2.239, 0.499, 5.942], [9.228, 8.556, 6.599], [8.087, 7.658, 5.83], [5.133, 6.892, 8.222], [8.111, 5.044, 6.232], [3.501, 2.99, 5.794], [4.367, 2.756, 8.827], [4.866, 2.257, 6.284], [10.084, 1.678, 11.113], [2.849, 6.98, 5.436], [7.027, 5.284, 10.781], [3.508, 9.333, 8.117], [3.264, 0.193, 7.223], [6.653, 6.576, 7.774], [2.259, 8.384, 7.654], [8.145, 10.336, 10.021], [1.326, 8.419, 12.531], [1.287, 3.496, 11.725], [4.659, 0.681, 12.155], [0.204, 7.961, 6.142], [2.445, 4.344, 9.588], [7.831, 2.159, 10.101], [5.48, 7.058, 12.235], [4.332, 9.627, 12.468], [7.38, 3.597, 13.821], [8.663, 4.085, 8.768], [6.85, 0.866, 9.899], [3.478, 9.926, 9.603], [9.205, 6.235, 9.652], [6.25, 6.727, 10.851], [2.033, 1.752, 9.176], [9.62, 6.78, 12.784], [9.102, 10.183, 6.347], [2.8, 1.732, 5.011], [9.939, 0.973, 8.576], [9.74, 7.669, 21.152], [1.597, 2.251, 17.156], [7.923, 6.6, 14.538], [6.24, 2.421, 21.154], [1.163, 5.013, 17.784], [0.993, 3.714, 21.526], [2.74, 0.946, 19.765], [5.815, 0.249, 15.63], [9.738, 8.92, 19.568], [2.74, 2.42, 21.152], [2.077, 8.47, 14.818], [9.762, 9.445, 17.186], [8.056, -0.264, 17.978], [8.502, 8.544, 14.04], [7.99, 1.275, 21.578], [2.74, 6.197, 19.766], [6.241, 6.196, 19.766], [7.988, 8.964, 21.526], [7.99, 5.084, 20.054], [4.372, 2.452, 17.273], [9.741, 6.198, 19.762], [0.989, 1.273, 21.576], [10.058, 0.788, 14.406], [7.252, 2.537, 16.477], [2.019, 7.713, 16.632], [7.41, 6.556, 16.522], [2.74, 7.67, 21.153], [4.49, 1.274, 21.578], [1.054, -0.359, 17.929], [7.942, 8.842, 15.903], [9.74, 0.947, 19.766], [6.659, 8.896, 13.457], [6.086, 5.151, 15.88], [4.491, 6.524, 21.578], [2.846, 3.796, 17.261], [6.239, 8.919, 19.57], [9.739, 3.671, 19.572], [9.832, 0.907, 16.297], [6.3, 9.676, 17.143], [6.685, 1.769, 14.717], [6.241, 7.669, 21.153], [9.73, 4.741, 15.551], [2.912, 4.116, 15.312], [4.486, 3.714, 21.527], [7.987, 3.716, 21.528], [1.313, 0.55, 13.215], [6.24, 0.947, 19.766], [4.419, 10.065, 17.937], [7.992, 6.523, 21.578], [4.49, -0.167, 20.053], [5.887, 7.711, 17.021], [4.088, 7.876, 14.284], [2.74, 3.67, 19.568], [2.744, 0.622, 17.25], [6.041, 3.819, 17.398], [0.989, -0.166, 20.051], [4.371, 5.108, 17.949], [4.49, 5.084, 20.054], [4.489, 8.964, 21.526], [7.989, -0.165, 20.053], [6.24, 3.669, 19.57], [9.6, 7.3, 16.956], [0.574, 6.165, 16.275], [0.988, 8.964, 21.524], [10.093, 2.802, 13.523], [7.74, 5.063, 17.882], [2.74, 8.918, 19.569], [9.74, 2.42, 21.154], [8.779, 4.867, 13.846], [0.989, 5.084, 20.054], [0.989, 6.524, 21.578], [4.962, 1.677, 13.364], [9.712, 2.983, 17.324], [1.424, 6.55, 14.488], [-0.049, 9.187, 15.062], [9.27, 4.22, 11.445], [1.284, 6.102, 11.193], [4.124, 5.585, 14.224], [3.774, 7.538, 17.962], [2.758, 2.676, 13.525]]}, "run_times": ["melt and quench of 2 cells with the learned potential PET-MAD, 64 runs (152 atoms): 1,801 to 5,402 s each on 4 vCPUs (AMD EPYC, Intel Xeon).", "r²SCAN relaxation, 128 runs (152 atoms): 85 to 883 s each on 16 vCPUs (AMD EPYC, Intel Xeon).", "HSE06 single point, 4 runs (152 atoms): 352 to 643 s each on 16 vCPUs (AMD EPYC, Intel Xeon)."]}